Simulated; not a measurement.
{"series": "Ions by the loss of CF3 from Se(CF3)X, in the gas", "what_changes": "the ligand X", "about": "These values are gathered from the members' own records, and the series may have further members that aren't given here. A pair of members is compared in the methods that have both. The methods disagree on it if two put it in opposite orders, each by more than any stated margin, and it's otherwise too close to tell if one is within that margin. Signs are counted likewise. A percentage is null where the mean size is within the margin. Agreement between methods doesn't show that they're right.", "quantities": [{"quantity": "the threshold at 0 K of dissociative attachment, with the electron on what is lost, in eV", "methods_and_checks": ["A threshold is the least energy that an electron has to bring for the parts at rest, with no barrier or resonance calculated, and a negative one means that the step gives out energy. Single points in PySCF, in a triple-zeta basis with diffuse functions (quadruple zeta for CCSD(T)), on ωB97X-D3(BJ) structures, with a shared spin–orbit shift and, unless the value is vertical, zero-point energy. A member may never have been made. Each ion has the lowest form that any start reached. Other isomers weren't searched for, and may lie lower. Thresholds of attachment aren't checked against measurements."], "members": [{"member": "e⁻ + SeH(CF3) → SeH + CF3⁻ (X = H)", "ωB97M-V": 0.9, "PBE0-D3(BJ)": 1.14, "r²SCAN-D4": 1.08, "B2GP-PLYP-D3(BJ)": 0.96, "CCSD(T)": 0.95}, {"member": "e⁻ + SeMe(CF3) → SeMe + CF3⁻ (X = Me)", "ωB97M-V": 0.95, "PBE0-D3(BJ)": 1.15, "r²SCAN-D4": 1.11, "B2GP-PLYP-D3(BJ)": 1.01, "CCSD(T)": 1.01}, {"member": "e⁻ + Se(CF3)2 → Se(CF3) + CF3⁻ (X = CF3, trifluoromethyl)", "ωB97M-V": 0.88, "PBE0-D3(BJ)": 1.09, "r²SCAN-D4": 1.07, "B2GP-PLYP-D3(BJ)": 0.93, "CCSD(T)": 0.93}, {"member": "e⁻ + Se(CF3)Cl → SeCl + CF3⁻ (X = Cl)", "ωB97M-V": 0.7, "PBE0-D3(BJ)": 0.91, "r²SCAN-D4": 0.86, "B2GP-PLYP-D3(BJ)": 0.76, "CCSD(T)": 0.76}], "agreement": {"margin": 0.05, "all methods": {"on_each_member's_sign": {"agree": 4, "disagree": 0}, "on_each_pair's_order": {"agree": 3, "disagree": 0, "too_close_to_tell": 3}}, "PBE0-D3(BJ) against ωB97M-V": {"on_each_member's_sign": {"agree": 4, "disagree": 0}, "on_each_pair's_order": {"agree": 4, "disagree": 0, "too_close_to_tell": 2}, "mean_difference": 0.215, "mean_absolute_difference_as_percent_of_the_mean_size": 25.1, "mean_absolute_difference_in_changes_between_members_as_percent_of_their_mean_size": 15.6}, "r²SCAN-D4 against ωB97M-V": {"on_each_member's_sign": {"agree": 4, "disagree": 0}, "on_each_pair's_order": {"agree": 3, "disagree": 0, "too_close_to_tell": 3}, "mean_difference": 0.173, "mean_absolute_difference_as_percent_of_the_mean_size": 20.1, "mean_absolute_difference_in_changes_between_members_as_percent_of_their_mean_size": 14.3}, "B2GP-PLYP-D3(BJ) against ωB97M-V": {"on_each_member's_sign": {"agree": 4, "disagree": 0}, "on_each_pair's_order": {"agree": 4, "disagree": 0, "too_close_to_tell": 2}, "mean_difference": 0.0575, "mean_absolute_difference_as_percent_of_the_mean_size": 6.7, "mean_absolute_difference_in_changes_between_members_as_percent_of_their_mean_size": 3.9}, "CCSD(T) against ωB97M-V": {"on_each_member's_sign": {"agree": 4, "disagree": 0}, "on_each_pair's_order": {"agree": 4, "disagree": 0, "too_close_to_tell": 2}, "mean_difference": 0.055, "mean_absolute_difference_as_percent_of_the_mean_size": 6.4, "mean_absolute_difference_in_changes_between_members_as_percent_of_their_mean_size": 5.2}}}, {"quantity": "the threshold at 0 K of dissociative ionisation, in eV", "methods_and_checks": ["A threshold is the least energy that an electron has to bring for the parts at rest, with no barrier or resonance calculated, and a negative one means that the step gives out energy. Single points in PySCF, in a triple-zeta basis with diffuse functions (quadruple zeta for CCSD(T)), on ωB97X-D3(BJ) structures, with a shared spin–orbit shift and, unless the value is vertical, zero-point energy. A member may never have been made. Each ion has the lowest form that any start reached. Other isomers weren't searched for, and may lie lower. The check that follows covers only the members that are marked as within it. On 16 measured thresholds of dissociative ionisation (of halomethanes, three hydrides and three carbonyls), ωB97M-V is off by a mean of 0.25 eV (2.1%), which passes the limit of 3% that was set beforehand, as do its trends."], "members": [{"member": "e⁻ + SeH(CF3) → SeH⁺ + CF3 + 2 e⁻ (X = H)", "ωB97M-V": 12.51, "PBE0-D3(BJ)": 12.42, "r²SCAN-D4": 12.41, "B2GP-PLYP-D3(BJ)": 12.34, "CCSD(T)": 12.46}, {"member": "e⁻ + SeMe(CF3) → SeMe⁺ + CF3 + 2 e⁻ (X = Me)", "ωB97M-V": 11.63, "PBE0-D3(BJ)": 11.46, "r²SCAN-D4": 11.42, "B2GP-PLYP-D3(BJ)": 11.47, "CCSD(T)": 11.63}, {"member": "e⁻ + Se(CF3)2 → Se(CF3)⁺ + CF3 + 2 e⁻ (X = CF3, trifluoromethyl)", "ωB97M-V": 12.67, "PBE0-D3(BJ)": 12.47, "r²SCAN-D4": 12.45, "B2GP-PLYP-D3(BJ)": 12.51, "CCSD(T)": 12.65}, {"member": "e⁻ + Se(CF3)Cl → SeCl⁺ + CF3 + 2 e⁻ (X = Cl)", "ωB97M-V": 11.87, "PBE0-D3(BJ)": 11.69, "r²SCAN-D4": 11.61, "B2GP-PLYP-D3(BJ)": 11.69, "CCSD(T)": 11.86}], "agreement": {"margin": 0.05, "all methods": {"on_each_member's_sign": {"agree": 4, "disagree": 0}, "on_each_pair's_order": {"agree": 5, "disagree": 0, "too_close_to_tell": 1}}, "PBE0-D3(BJ) against ωB97M-V": {"on_each_member's_sign": {"agree": 4, "disagree": 0}, "on_each_pair's_order": {"agree": 5, "disagree": 0, "too_close_to_tell": 1}, "mean_difference": -0.16, "mean_absolute_difference_as_percent_of_the_mean_size": 1.3, "mean_absolute_difference_in_changes_between_members_as_percent_of_their_mean_size": 9.0}, "r²SCAN-D4 against ωB97M-V": {"on_each_member's_sign": {"agree": 4, "disagree": 0}, "on_each_pair's_order": {"agree": 5, "disagree": 0, "too_close_to_tell": 1}, "mean_difference": -0.198, "mean_absolute_difference_as_percent_of_the_mean_size": 1.6, "mean_absolute_difference_in_changes_between_members_as_percent_of_their_mean_size": 13.0}, "B2GP-PLYP-D3(BJ) against ωB97M-V": {"on_each_member's_sign": {"agree": 4, "disagree": 0}, "on_each_pair's_order": {"agree": 6, "disagree": 0}, "mean_difference": -0.167, "mean_absolute_difference_as_percent_of_the_mean_size": 1.4, "mean_absolute_difference_in_changes_between_members_as_percent_of_their_mean_size": 1.9}, "CCSD(T) against ωB97M-V": {"on_each_member's_sign": {"agree": 4, "disagree": 0}, "on_each_pair's_order": {"agree": 6, "disagree": 0}, "mean_difference": -0.02, "mean_absolute_difference_as_percent_of_the_mean_size": 0.2, "mean_absolute_difference_in_changes_between_members_as_percent_of_their_mean_size": 4.3}}}, {"quantity": "the threshold at 0 K of dissociative attachment, with the electron on what remains, in eV", "methods_and_checks": ["A threshold is the least energy that an electron has to bring for the parts at rest, with no barrier or resonance calculated, and a negative one means that the step gives out energy. Single points in PySCF, in a triple-zeta basis with diffuse functions (quadruple zeta for CCSD(T)), on ωB97X-D3(BJ) structures, with a shared spin–orbit shift and, unless the value is vertical, zero-point energy. A member may never have been made. Each ion has the lowest form that any start reached. Other isomers weren't searched for, and may lie lower. Thresholds of attachment aren't checked against measurements."], "members": [{"member": "e⁻ + SeH(CF3) → SeH⁻ + CF3 (X = H)", "ωB97M-V": 0.67, "PBE0-D3(BJ)": 0.55, "r²SCAN-D4": 0.47, "B2GP-PLYP-D3(BJ)": 0.56, "CCSD(T)": 0.59}, {"member": "e⁻ + SeMe(CF3) → SeMe⁻ + CF3 (X = Me)", "ωB97M-V": 1.13, "PBE0-D3(BJ)": 1.02, "r²SCAN-D4": 0.95, "B2GP-PLYP-D3(BJ)": 1.01, "CCSD(T)": 1.05}, {"member": "e⁻ + Se(CF3)2 → Se(CF3)⁻ + CF3 (X = CF3, trifluoromethyl)", "ωB97M-V": -0.19, "PBE0-D3(BJ)": -0.26, "r²SCAN-D4": -0.32, "B2GP-PLYP-D3(BJ)": -0.32, "CCSD(T)": -0.26}, {"member": "e⁻ + Se(CF3)Cl → SeCl⁻ + CF3 (X = Cl)", "ωB97M-V": 0.15, "PBE0-D3(BJ)": 0.07, "r²SCAN-D4": 0.03, "B2GP-PLYP-D3(BJ)": 0.04, "CCSD(T)": 0.09}], "agreement": {"margin": 0.05, "all methods": {"on_each_member's_sign": {"agree": 3, "disagree": 0, "too_close_to_tell": 1}, "on_each_pair's_order": {"agree": 6, "disagree": 0}}, "PBE0-D3(BJ) against ωB97M-V": {"on_each_member's_sign": {"agree": 4, "disagree": 0}, "on_each_pair's_order": {"agree": 6, "disagree": 0}, "mean_difference": -0.095, "mean_absolute_difference_as_percent_of_the_mean_size": 17.8, "mean_absolute_difference_in_changes_between_members_as_percent_of_their_mean_size": 4.0}, "r²SCAN-D4 against ωB97M-V": {"on_each_member's_sign": {"agree": 3, "disagree": 0, "too_close_to_tell": 1}, "on_each_pair's_order": {"agree": 6, "disagree": 0}, "mean_difference": -0.158, "mean_absolute_difference_as_percent_of_the_mean_size": 29.4, "mean_absolute_difference_in_changes_between_members_as_percent_of_their_mean_size": 6.5}, "B2GP-PLYP-D3(BJ) against ωB97M-V": {"on_each_member's_sign": {"agree": 3, "disagree": 0, "too_close_to_tell": 1}, "on_each_pair's_order": {"agree": 6, "disagree": 0}, "mean_difference": -0.117, "mean_absolute_difference_as_percent_of_the_mean_size": 22.0, "mean_absolute_difference_in_changes_between_members_as_percent_of_their_mean_size": 1.6}, "CCSD(T) against ωB97M-V": {"on_each_member's_sign": {"agree": 4, "disagree": 0}, "on_each_pair's_order": {"agree": 6, "disagree": 0}, "mean_difference": -0.0725, "mean_absolute_difference_as_percent_of_the_mean_size": 13.6, "mean_absolute_difference_in_changes_between_members_as_percent_of_their_mean_size": 1.6}}}]}